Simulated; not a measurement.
{"formula": "C13H14N4O4", "space_group": "P-1", "property": "relaxed structure and formation energy", "method": {"name": "r²SCAN+rVV10", "program": "dft", "known_error": "On molecular and organic crystals with hydrogen in our tests, none with a Hubbard U, it put 14 formation energies 0.1 eV per atom below their measured enthalpies, and made volumes 5% too small, on average. Its competing phases and elements may have used any of our builds. Put on one zero, their energies agreed within 0.13 meV per atom in nine of ten, but about one magnetic run in fifty ended in another state."}, "notes": ["DFT took every step of the relaxation. No distortion of lower symmetry was looked for, except any that an order of spins or orbitals brings, so the crystal may be unstable against one.", "The hull is built from a list of measured and predicted phases of these elements, in the same method. Most of those were relaxed by a learned potential and then loosely by DFT, which in a few left the potential's cell as it was.", "The formation energy leaves out zero-point energy, which matters with so much hydrogen, and in our tests those of compounds rich in N–H bonds lay 0.06 to 0.19 eV per atom below their measured enthalpies.", "The cohesive energy is relative to free atoms, and not to free molecules.", "An organic compound can lie far above the hull and still keep, since its bonds change only over high barriers.", "The groups are judged by their atoms' distances, and leave out bonds to metals.", "A label such as C1 counts that element's sites, in the structure's order.", "The formation energy is relative to graphite, H₂ molecules, O₂ molecules and N₂ molecules.", "Our list of phases has no other structure of this formula, so none was compared."], "caution": "Some of these results are doubtful; see the notes after them.", "structure": {"cell": {"a": 6.843, "b": 7.24, "c": 12.915, "alpha": 90.9, "beta": 93.1, "gamma": 98.4}, "sites": [["C", "2i", 0.0003, 0.3605, 0.1684], ["C", "2i", 0.0902, 0.9479, 0.2405], ["C", "2i", 0.0872, 0.7345, 0.9203], ["C", "2i", 0.1243, 0.135, 0.4034], ["C", "2i", 0.2181, 0.0524, 0.3262], ["C", "2i", 0.1977, 0.4414, 0.1663], ["C", "2i", 0.2058, 0.3402, 0.9978], ["C", "2i", 0.2375, 0.2388, 0.4819], ["C", "2i", 0.2967, 0.8273, 0.9261], ["C", "2i", 0.3073, 0.5402, 0.2587], ["C", "2i", 0.4243, 0.072, 0.3299], ["C", "2i", 0.4429, 0.2583, 0.4879], ["C", "2i", 0.465, 0.8273, 0.5888], ["H", "2i", 0.0351, 0.8803, 0.5997], ["H", "2i", 0.083, 0.6256, 0.7638], ["H", "2i", 0.0866, 0.8416, 0.0958], ["H", "2i", 0.2072, 0.5686, 0.3177], ["H", "2i", 0.2375, 0.2706, 0.8469], ["H", "2i", 0.3022, 0.9784, 0.919], ["H", "2i", 0.3708, 0.803, 1.0005], ["H", "2i", 0.3053, 0.8123, 0.5849], ["H", "2i", 0.3777, 0.7763, 0.864], ["H", "2i", 0.3928, 0.6711, 0.2362], ["H", "2i", 0.413, 0.4545, 0.2917], ["H", "2i", 0.4429, 0.415, 0.9122], ["H", "2i", 0.4977, 0.0083, 0.2695], ["H", "2i", 0.5273, 0.3388, 0.5507], ["O", "2i", 0.0456, 0.685, 0.4499], ["O", "2i", 0.0878, 0.0994, 0.7494], ["O", "2i", 0.1837, 0.9163, 0.1585], ["O", "2i", 0.2365, 0.4348, 0.6245], ["N", "2i", 0.0159, 0.2542, 0.9949], ["N", "2i", 0.1361, 0.3357, 0.5581], ["N", "2i", 0.2996, 0.4323, 0.0817], ["N", "2i", 0.3069, 0.334, 0.9125]], "relaxed_in": "r²SCAN+rVV10", "before_relaxation": {"source": "a measured one from the Crystallography Open Database", "space_group": "P-1", "cell": {"a": 6.965, "b": 7.528, "c": 13.298, "alpha": 94.25, "beta": 92.75, "gamma": 98.48}, "sites": [["C", "2i", 0.0095, 0.361, 0.1646], ["C", "2i", 0.075, 0.9527, 0.2412], ["C", "2i", 0.0794, 0.7331, 0.9224], ["C", "2i", 0.1091, 0.1415, 0.4043], ["C", "2i", 0.1998, 0.058, 0.3277], ["C", "2i", 0.2018, 0.4412, 0.1627], ["C", "2i", 0.2069, 0.3408, 0.9961], ["C", "2i", 0.2225, 0.2415, 0.4827], ["C", "2i", 0.2847, 0.8263, 0.9291], ["C", "2i", 0.3118, 0.5389, 0.2548], ["C", "2i", 0.4011, 0.0742, 0.3319], ["C", "2i", 0.4221, 0.2577, 0.489], ["C", "2i", 0.4894, 0.8281, 0.5871], ["H", "2i", 0.0257, 0.8696, 0.5969], ["H", "2i", 0.0578, 0.6296, 0.777], ["H", "2i", 0.0915, 0.8609, 0.1188], ["H", "2i", 0.224, 0.5521, 0.3074], ["H", "2i", 0.2462, 0.2729, 0.8585], ["H", "2i", 0.2869, 0.9501, 0.9155], ["H", "2i", 0.342, 0.8206, 0.9956], ["H", "2i", 0.3547, 0.8203, 0.5841], ["H", "2i", 0.3572, 0.7683, 0.8803], ["H", "2i", 0.3719, 0.6558, 0.2389], ["H", "2i", 0.4102, 0.4715, 0.2772], ["H", "2i", 0.4211, 0.3832, 0.9125], ["H", "2i", 0.4627, 0.0194, 0.2803], ["H", "2i", 0.4953, 0.3245, 0.543], ["O", "2i", 0.0523, 0.6825, 0.4452], ["O", "2i", 0.101, 0.0846, 0.7517], ["O", "2i", 0.1684, 0.9112, 0.1644], ["O", "2i", 0.2254, 0.4346, 0.6264], ["N", "2i", 0.0204, 0.2565, 0.9936], ["N", "2i", 0.1248, 0.3374, 0.5605], ["N", "2i", 0.3005, 0.4334, 0.0792], ["N", "2i", 0.3026, 0.3312, 0.9126]]}}, "values": {"formation_energy_eV_per_atom": -0.223, "energy_above_hull_meV_per_atom": 256, "cohesive_energy_eV_per_atom": 4.89, "band_gap_eV": 1.66, "gap_is_direct": false, "least_direct_gap_eV": 1.7, "density_g_per_cm3": 1.53, "volume_Å3_per_atom": 9.03, "magnetic_order": "none", "covalent_groups_of_non_metals_per_formula_unit": {"C6H9N3": 1, "C7H5NO4": 1}, "dimensions_of_bonding": 0, "is_polar": false, "nearest_neighbours_Å": {"H–N": 1.02, "C–H": 1.08, "H–O": 1.1, "O–N": 1.22, "C–O": 1.23, "C–N": 1.33, "C–C": 1.38}, "neighbours": {"C1, C4, C11, C12 and C13": "1 H at 1.08 Å and 2 C at 1.38 to 1.40 Å (C–C–C 118 to 121°)", "C2": "2 O at 1.23 and 1.30 Å (125° apart) and 1 C at 1.50 Å", "C3, C6 and C8": "1 N at 1.33 to 1.46 Å and 2 C at 1.38 to 1.49 Å", "C5": "3 C (1 at 1.39, 1 at 1.40 and 1 at 1.50 Å)", "C7": "3 N (1 at 1.34 and 2 at 1.35 Å)", "C9 and C10": "3 H at 1.09 Å and 1 C at 1.49 Å", "H1, H2, H4, H6, H7, H8, H9, H10, H11, H13 and H14": "1 C at 1.08 to 1.09 Å", "H3": "1 O at 1.10 Å and 1 N at 1.44 Å", "H5": "1 N at 1.02 Å, facing 1 O at 1.90 Å (N–H···O 164°)", "H12": "1 N at 1.02 Å, facing 1 N at 1.94 Å (N–H···N 177°)", "O1 and O4": "1 N at 1.22 to 1.23 Å", "O2": "1 C at 1.23 Å", "O3": "1 H at 1.10 Å and 1 C at 1.30 Å", "N1": "2 C at 1.34 and 1.35 Å (C–N–C 118°) and 1 H at 1.44 Å", "N2": "2 O at 1.22 and 1.23 Å (124° apart) and 1 C at 1.46 Å", "N3": "2 C at 1.33 and 1.35 Å (118° apart)", "N4": "2 H at 1.02 Å (122° apart) and 1 C at 1.34 Å"}, "lowest_mixture_of_other_formulas": [{"formula": "NH4CH2O2N", "space_group": "Ibam", "share_of_atoms": 0.471, "formation_energy_eV_per_atom": -0.731, "structure_is_from": "the Materials Project"}, {"formula": "C", "share_of_atoms": 0.329}, {"formula": "NH3·H2O", "space_group": "Pbca", "share_of_atoms": 0.2, "formation_energy_eV_per_atom": -0.675}], "energy_above_that_mixture_meV_per_atom": 256}, "measured": ["Measured at an unlisted temperature: a = 6.965 Å, b = 7.528 Å, c = 13.298 Å, α = 94.25°, β = 92.75° and γ = 98.48° (Ebenezer et al., Crystal Growth & Design, 2011; COD 4500950). The relaxed volume is 8.0% smaller. In the measured cell, the relaxed fractional coordinates put every atom but H within 0.18 Å of its measured place, and every H within 0.35 Å. A measured place of H is often rough, above all where it was found with X-rays, which hardly see H and put it too near the atom that it is bonded to."], "notes_on_the_results": {"notes": ["Its volume ends 8% smaller than in the measured structure from which it began. The calculation leaves out thermal and zero-point expansion.", "The strongest bonds, judged by their lengths, form separate C₁₃H₁₄O₄N₄ groups, and the shortest contact between those is H–N at 1.94 Å. Between atoms other than H it is N–N at 2.96 Å.", "Started from a learned potential's guess instead, DFT ends with 18 of the 70 atoms over 0.15 Å from the places that are given, by up to 0.58 Å for H, in a cell that is strained by up to 3%. That is 130 meV lower for all 70 atoms together.", "No moments survive from a start with parallel spins.", "The band gap is indirect, from the zone-boundary point k = (0, 0.5, 0) to the zone-boundary point k = (−0.5, 0.5, 0.5). The least direct gap lies at a point near k = (−0.17, 0.46, 0.33). Here k is in the reciprocal axes of the conventional cell.", "In our tests on crystals of molecules, so narrow a gap in r²SCAN+rVV10 was typically 25 to 40% narrower than HSE06's, which may itself be too narrow."]}, "run_times": {"relaxation_and_ground_state": ["The learned potential PET-MAD, first guess at the structure, which DFT may not use (70 atoms): 59 s on 4 vCPUs (AMD EPYC).", "r²SCAN+rVV10 single point, 2 runs (70 atoms, 18 k-points, spin-polarised): 19 to 21 s each on 16 vCPUs (Intel Xeon).", "r²SCAN+rVV10 relaxation, 7 runs (70 atoms): from 9 s (18 k-points, 2 steps) to 88 s (18 k-points, 20 steps) on 16 vCPUs, summing to 5.5 min.", "r²SCAN+rVV10 single point with band energies, 2 runs (70 atoms, 18 k-points): 38 s (bands at 72 k-points) and 46 s (bands at 73 k-points) on 16 vCPUs (Intel Xeon).", "Together these used 2.1 vCPU-hours."]}}